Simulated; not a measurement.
{"formula": "SrRu2O6", "space_group": "P-31m", "property": "core-level binding energy in X-ray photoemission", "of": {"line": "Sr 3d5/2"}, "method": {"name": "HSE06 without the valence electrons' spin–orbit coupling, with a core electron taken out of one atom in a supercell of 54 atoms, and the valence electrons relaxed (ΔSCF)", "program": "dft", "known_error": "In our tests without moments, this calculation in HSE06 put 15 measured lines of elements past Ti too low by 0.4 to 2.8 eV, so only differences between one element's crystals should be set against measurements."}, "notes": ["The spins were started in the crystal's antiferromagnetic order.", "Counted from the valence band's top, an energy tells as much of that top as of the atom's charge, and a spectrum that is counted from the Fermi level would lie higher.", "The energies are the calculation's own, with no measured line to set their scale. In the supercell, the DFT code's search for a lower state of the electrons was off. Satellites, vibrations and surfaces are left out.", "The remaining notes are on the crystal's structure and ground state.", "r²SCAN can choose the wrong magnetic order, or give one to a crystal that really has none."], "caution": "The crystal's structure or ground state is in some doubt; see the notes after the results.", "values": {"binding_energy_from_the_valence_band_top_eV": 129.76, "counted_from": "the valence band's top"}, "structure": {"cell": {"a": 5.216, "c": 5.255}, "sites": [["Sr", "1a", 0, 0, 0], ["Ru", "2d", "1/3", "2/3", 0.5], ["O", "6k", 0.379, 0, 0.2999]], "relaxed_in": "r²SCAN", "starting_structure": "a calculated one from the Materials Project"}, "ground_state": {"method": "r²SCAN", "program": "dft", "energy_above_hull_meV_per_atom": 0, "magnetic_order": "antiferromagnetic"}, "notes_on_the_results": {"notes": ["The same calculation in plain r²SCAN gives 132.07 eV. Part of that difference is the core's own, and alike in all of the element's crystals.", "The hole leaves the supercell charged. The DFT code adds 0.25 eV for its periodic images, with the electrons' permittivity of 4.0 to 10.1 that it gives in PBEsol+U.", "The remaining notes are on the crystal's structure and ground state.", "Without a U, the gap in r²SCAN of a compound with moments on an open d shell can be several times too narrow.", "The ground state leaves out spin–orbit coupling, which is strong on Ru, and can change or remove the moments, and with them the order and any gap."]}, "run_times": {"this_property": ["HSE06 single point (18 atoms, 54 k-points, spin-polarised): 21 s on 16 vCPUs (AMD EPYC).", "PBEsol+U DFPT permittivity and Born charges with their ground state (18 atoms, 196 k-points, 256-point k-mesh for the field's response in a reduced basis, spin-polarised): 3.5 min on 16 vCPUs (AMD EPYC).", "pydefect, image-charge correction: 2 s on 4 vCPUs (Intel Xeon).", "HSE06 ΔSCF core-level binding energy from a ground state and a core-hole run (54 atoms, 18 k-points, spin-polarised): 14 min on 32 vCPUs (AMD EPYC).", "r²SCAN single point (18 atoms, 54 k-points, spin-polarised): 10 s on 4 vCPUs (AMD EPYC).", "r²SCAN ΔSCF core-level binding energy from a ground state and a core-hole run (54 atoms, 18 k-points, spin-polarised): 53 s on 16 vCPUs (AMD EPYC).", "Together these used 8.6 vCPU-hours."]}}